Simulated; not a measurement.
{"series": "Monolayers with Li on the site of a cation", "what_changes": "the host", "about": "These values are gathered from the members' own records, and the series may have further members that aren't given here. A pair of members is compared in the methods that have both. The methods disagree on it if two put it in opposite orders, each by more than any stated margin, and it's otherwise too close to tell if one is within that margin. Signs are counted likewise. A percentage is null where the mean size is within the margin. Agreement between methods doesn't show that they're right.", "quantities": [{"quantity": "the neutral defect's formation energy, with every element from its own phase, in eV", "methods_and_checks": ["Plane-wave DFT, of single defects or pairs in free-standing monolayers, in cells of 72 to 252 sites at Γ, with no spin–orbit coupling. Each charge's lowest shape and spin was searched for, and charged cells are corrected to a lone defect. HSE06, r²SCAN+rVV10 and rev-vdW-DF2 are relaxed on their own lattices. The screened hybrid, whose exact exchange follows the sheet's screening, is a single point on HSE06's structure. X_Y is X on a site of Y, v a vacancy, ad an adatom and i an interstitial. The levels missed their lab check, by about 15% of the gap against 12 that were measured on substrates, and ordered those no better than chance. HSE06's type of doping was right in 24 of 26 cases. No formation energy was checked against a measurement."], "members": [{"member": "Li_Mo in MoS₂", "HSE06": 5.25, "r²SCAN+rVV10": 4.64, "rev-vdW-DF2": 4.48}, {"member": "Li_W in WS₂", "HSE06": 4.63, "r²SCAN+rVV10": 4.04, "rev-vdW-DF2": 3.94}, {"member": "Li_W in WSe₂", "HSE06": 3.57, "r²SCAN+rVV10": 3.03, "rev-vdW-DF2": 2.95}, {"member": "Li_Mo in MoSe₂", "HSE06": 4.25, "r²SCAN+rVV10": 3.71, "rev-vdW-DF2": 3.56}, {"member": "Li_Mo in MoTe₂", "HSE06": 2.6, "r²SCAN+rVV10": 2.29, "rev-vdW-DF2": 2.39}, {"member": "Li_B in h-BN", "HSE06": 7.01, "r²SCAN+rVV10": 6.51, "rev-vdW-DF2": 6.38}, {"member": "Li_Pt in PtSe₂", "note": "Its reservoir is a metal that HSE06 suits poorly. The defect overlaps its images, so this value depends on the cell's size. In r²SCAN+rVV10 it moves by +0.15 eV from Γ to the zone's boundary.", "HSE06": 2.05, "r²SCAN+rVV10": 1.57, "rev-vdW-DF2": 1.32}], "agreement": {"margin": 0.1, "all methods": {"on_each_member's_sign": {"agree": 7, "disagree": 0}, "on_each_pair's_order": {"agree": 21, "disagree": 0}}, "r²SCAN+rVV10 against HSE06": {"on_each_member's_sign": {"agree": 7, "disagree": 0}, "on_each_pair's_order": {"agree": 21, "disagree": 0}, "mean_difference": -0.51, "mean_absolute_difference_as_percent_of_the_mean_size": 12.2, "mean_absolute_difference_in_changes_between_members_as_percent_of_their_mean_size": 5.5}, "rev-vdW-DF2 against HSE06": {"on_each_member's_sign": {"agree": 7, "disagree": 0}, "on_each_pair's_order": {"agree": 21, "disagree": 0}, "mean_difference": -0.62, "mean_absolute_difference_as_percent_of_the_mean_size": 14.8, "mean_absolute_difference_in_changes_between_members_as_percent_of_their_mean_size": 9.2}}}, {"quantity": "the (+1/0) level, in eV above the middle of each method's own gap", "methods_and_checks": ["Plane-wave DFT, of single defects or pairs in free-standing monolayers, in cells of 72 to 252 sites at Γ, with no spin–orbit coupling. Each charge's lowest shape and spin was searched for, and charged cells are corrected to a lone defect. HSE06, r²SCAN+rVV10 and rev-vdW-DF2 are relaxed on their own lattices. The screened hybrid, whose exact exchange follows the sheet's screening, is a single point on HSE06's structure. X_Y is X on a site of Y, v a vacancy, ad an adatom and i an interstitial. The levels missed their lab check, by about 15% of the gap against 12 that were measured on substrates, and ordered those no better than chance. HSE06's type of doping was right in 24 of 26 cases. No formation energy was checked against a measurement."], "members": [{"member": "Li_Mo in MoS₂", "note": "HSE06's gap is 2.22 eV.", "HSE06": -0.86, "screened hybrid": -0.83, "r²SCAN+rVV10": -0.82, "rev-vdW-DF2": -0.78}, {"member": "Li_W in WS₂", "note": "HSE06's gap is 2.36 eV.", "HSE06": -0.93, "screened hybrid": -0.91, "r²SCAN+rVV10": -0.88, "rev-vdW-DF2": -0.86}, {"member": "Li_W in WSe₂", "note": "HSE06's gap is 2.08 eV.", "HSE06": -0.87, "screened hybrid": -0.85, "r²SCAN+rVV10": -0.81, "rev-vdW-DF2": -0.79}, {"member": "Li_Mo in MoSe₂", "note": "HSE06's gap is 1.98 eV.", "HSE06": -0.83, "screened hybrid": -0.78, "r²SCAN+rVV10": -0.75, "rev-vdW-DF2": -0.71}, {"member": "Li_Mo in MoTe₂", "note": "HSE06's gap is 1.57 eV. At the charge +1, r²SCAN+rVV10 has another shape or spin than HSE06, and rev-vdW-DF2 starts from that.", "HSE06": -0.76, "screened hybrid": -0.83, "r²SCAN+rVV10": -0.75, "rev-vdW-DF2": -0.55}, {"member": "Li_B in h-BN", "note": "HSE06's gap is 5.67 eV. At the charge +1, r²SCAN+rVV10 has another shape or spin than HSE06, and rev-vdW-DF2 starts from that.", "HSE06": -3.05, "screened hybrid": -2.78, "r²SCAN+rVV10": -3.2}, {"member": "Li_Pt in PtSe₂", "note": "HSE06's gap is 1.98 eV. At the charge +1, r²SCAN+rVV10 has another shape or spin than HSE06, and rev-vdW-DF2 starts from that.", "HSE06": -0.86, "screened hybrid": -0.78, "r²SCAN+rVV10": -0.76, "rev-vdW-DF2": -0.68}], "agreement": {"margin": 0.1, "all methods": {"on_each_member's_sign": {"agree": 7, "disagree": 0}, "on_each_pair's_order": {"agree": 6, "disagree": 0, "too_close_to_tell": 15}}, "screened hybrid against HSE06": {"on_each_member's_sign": {"agree": 7, "disagree": 0}, "on_each_pair's_order": {"agree": 6, "disagree": 0, "too_close_to_tell": 15}, "mean_difference": 0.0571, "mean_absolute_difference_as_percent_of_the_mean_size": 6.6, "mean_absolute_difference_in_changes_between_members_as_percent_of_their_mean_size": 16.5}, "r²SCAN+rVV10 against HSE06": {"on_each_member's_sign": {"agree": 7, "disagree": 0}, "on_each_pair's_order": {"agree": 7, "disagree": 0, "too_close_to_tell": 14}, "mean_difference": 0.0271, "mean_absolute_difference_as_percent_of_the_mean_size": 6.0, "mean_absolute_difference_in_changes_between_members_as_percent_of_their_mean_size": 12.9}, "rev-vdW-DF2 against HSE06": {"on_each_member's_sign": {"agree": 6, "disagree": 0}, "on_each_pair's_order": {"agree": 2, "disagree": 0, "too_close_to_tell": 13}, "mean_difference": 0.123, "mean_absolute_difference_as_percent_of_the_mean_size": 14.5, "mean_absolute_difference_in_changes_between_members_as_percent_of_their_mean_size": null}}}, {"quantity": "the (0/-1) level, in eV above the middle of each method's own gap", "methods_and_checks": ["Plane-wave DFT, of single defects or pairs in free-standing monolayers, in cells of 72 to 252 sites at Γ, with no spin–orbit coupling. Each charge's lowest shape and spin was searched for, and charged cells are corrected to a lone defect. HSE06, r²SCAN+rVV10 and rev-vdW-DF2 are relaxed on their own lattices. The screened hybrid, whose exact exchange follows the sheet's screening, is a single point on HSE06's structure. X_Y is X on a site of Y, v a vacancy, ad an adatom and i an interstitial. The levels missed their lab check, by about 15% of the gap against 12 that were measured on substrates, and ordered those no better than chance. HSE06's type of doping was right in 24 of 26 cases. No formation energy was checked against a measurement."], "members": [{"member": "Li_Mo in MoS₂", "note": "HSE06's gap is 2.22 eV.", "HSE06": 0.08, "screened hybrid": 0.09, "r²SCAN+rVV10": 0.07, "rev-vdW-DF2": 0.11}, {"member": "Li_W in WS₂", "note": "HSE06's gap is 2.36 eV.", "HSE06": 0.04, "screened hybrid": 0.05, "r²SCAN+rVV10": 0.05, "rev-vdW-DF2": 0.07}, {"member": "Li_W in WSe₂", "note": "HSE06's gap is 2.08 eV. At the charge -1, r²SCAN+rVV10 has another shape or spin than HSE06, and rev-vdW-DF2 starts from that.", "HSE06": 0.0, "screened hybrid": 0.02, "r²SCAN+rVV10": 0.03, "rev-vdW-DF2": 0.05}, {"member": "Li_Mo in MoSe₂", "note": "HSE06's gap is 1.98 eV.", "HSE06": -0.01, "screened hybrid": 0.03, "r²SCAN+rVV10": 0.04, "rev-vdW-DF2": 0.08}, {"member": "Li_Mo in MoTe₂", "note": "HSE06's gap is 1.57 eV.", "HSE06": 0.08, "screened hybrid": 0.11, "r²SCAN+rVV10": 0.1, "rev-vdW-DF2": 0.09}, {"member": "Li_B in h-BN", "note": "HSE06's gap is 5.67 eV.", "HSE06": 0.01, "screened hybrid": 0.28, "r²SCAN+rVV10": -0.2, "rev-vdW-DF2": -0.15}, {"member": "Li_Pt in PtSe₂", "note": "HSE06's gap is 1.98 eV.", "HSE06": 0.08, "screened hybrid": 0.03, "r²SCAN+rVV10": -0.04, "rev-vdW-DF2": 0.03}], "agreement": {"margin": 0.1, "all methods": {"on_each_member's_sign": {"agree": 0, "disagree": 1, "too_close_to_tell": 6}, "on_each_pair's_order": {"agree": 0, "disagree": 6, "too_close_to_tell": 15}}, "screened hybrid against HSE06": {"on_each_member's_sign": {"agree": 0, "disagree": 0, "too_close_to_tell": 7}, "on_each_pair's_order": {"agree": 0, "disagree": 0, "too_close_to_tell": 21}, "mean_difference": 0.0471, "mean_absolute_difference_as_percent_of_the_mean_size": null, "mean_absolute_difference_in_changes_between_members_as_percent_of_their_mean_size": null}, "r²SCAN+rVV10 against HSE06": {"on_each_member's_sign": {"agree": 0, "disagree": 0, "too_close_to_tell": 7}, "on_each_pair's_order": {"agree": 0, "disagree": 0, "too_close_to_tell": 21}, "mean_difference": -0.0329, "mean_absolute_difference_as_percent_of_the_mean_size": null, "mean_absolute_difference_in_changes_between_members_as_percent_of_their_mean_size": null}, "rev-vdW-DF2 against HSE06": {"on_each_member's_sign": {"agree": 0, "disagree": 0, "too_close_to_tell": 7}, "on_each_pair's_order": {"agree": 0, "disagree": 0, "too_close_to_tell": 21}, "mean_difference": 0.0, "mean_absolute_difference_as_percent_of_the_mean_size": null, "mean_absolute_difference_in_changes_between_members_as_percent_of_their_mean_size": null}}}]}